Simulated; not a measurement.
{"series": "Reduction of M(IV) with 1 × fluoride, at a net charge of 0, to M(II), with a proton for each electron", "what_changes": "the element M", "about": "These values are gathered from the members' own records, and the series may have further members that aren't given here. A pair of members is compared in the methods that have both. The methods disagree on it if two put it in opposite orders, each by more than any stated margin, and it's otherwise too close to tell if one is within that margin. Signs are counted likewise. A percentage is null where the mean size is within the margin. Agreement between methods doesn't show that they're right.", "quantities": [{"quantity": "standard potential against the hydrogen electrode, in V, with 12 outer waters", "methods_and_checks": ["Single points in def2-TZVPD and SMD water, with any CCSD(T) in a local approximation (DLPNO) and near its basis limit, on B3LYP-D4's structures and vibrations of the lowest forms that a learned potential proposed, at 25 °C. Any CCSD(T) has ωB97M-V's outer waters. All methods share their arrangements, which scatter by about 6 kJ/mol a solute, so small differences between members may be chance. Against 76 potentials that were measured, or follow from measured constants, ωB97M-V's values with 12 outer waters were 0.20 V off on average (34% of their mean size), with a mean error of +0.12. The other methods' average misses were: PBE0-D3(BJ) 0.19, r²SCAN-D4 0.31, CCSD(T) 0.08 (on 12). Between like-charged cases that differ only in the ion or the ligand, the 104 changes were off by 35% of their measured mean size, and 96% of the 83 of 0.2 V or more had the right sign. Within one oxidation state, the 46 changes were off by 14% of their measured mean size, and 100% of the 35 of 0.2 V or more had the right sign. The check of ωB97M-V, whose marks were 0.3 V, 50% and 85%, was passed."], "members": [{"member": "Ge", "note": "[GeF(OH)₃(H₂O)] + 2 H⁺ + 2 e⁻ ⇌ [GeF(OH)(H₂O)] + 2 H₂O.", "ωB97M-V": -0.23, "PBE0-D3(BJ)": -0.17, "r²SCAN-D4": -0.3}, {"member": "Sn", "note": "[SnF(OH)₃(H₂O)₂] + 2 H⁺ + 2 e⁻ ⇌ [SnF(OH)(H₂O)₂] + 2 H₂O.", "ωB97M-V": 0.15, "PBE0-D3(BJ)": 0.23, "r²SCAN-D4": 0.06, "CCSD(T)": 0.1}], "agreement": {"margin": 0.05, "all methods": {"on_each_member's_sign": {"agree": 2, "disagree": 0}, "on_each_pair's_order": {"agree": 1, "disagree": 0}}, "PBE0-D3(BJ) against ωB97M-V": {"on_each_member's_sign": {"agree": 2, "disagree": 0}, "on_each_pair's_order": {"agree": 1, "disagree": 0}, "mean_difference": 0.07, "mean_absolute_difference_as_percent_of_the_mean_size": 36.8, "mean_absolute_difference_in_changes_between_members_as_percent_of_their_mean_size": 5.3}, "r²SCAN-D4 against ωB97M-V": {"on_each_member's_sign": {"agree": 2, "disagree": 0}, "on_each_pair's_order": {"agree": 1, "disagree": 0}, "mean_difference": -0.08, "mean_absolute_difference_as_percent_of_the_mean_size": 42.1, "mean_absolute_difference_in_changes_between_members_as_percent_of_their_mean_size": 5.3}}}, {"quantity": "standard potential against the hydrogen electrode, in V, with no outer waters", "methods_and_checks": ["Single points in def2-TZVPD and SMD water, with any CCSD(T) in a local approximation (DLPNO) and near its basis limit, on B3LYP-D4's structures and vibrations of the lowest forms that a learned potential proposed, at 25 °C. Each species' form was chosen by ωB97M-V, allowing for outer waters, and so needn't be its lowest without them, or in another method. Against 76 potentials that were measured, or follow from measured constants, ωB97M-V's values with no outer waters were 0.47 V off on average (83% of their mean size), with a mean error of +0.43. The other methods' average misses were: PBE0-D3(BJ) 0.36, r²SCAN-D4 0.27, LC-ωPBE-D3(BJ) 0.44, CCSD(T) 0.29 (on 12). Between like-charged cases that differ only in the ion or the ligand, the 104 changes were off by 29% of their measured mean size, and 99% of the 83 of 0.2 V or more had the right sign. Within one oxidation state, the 46 changes were off by 18% of their measured mean size, and 100% of the 35 of 0.2 V or more had the right sign. The check of ωB97M-V, whose marks were 0.3 V, 50% and 85%, was missed."], "members": [{"member": "Ge", "note": "[GeF(OH)₃(H₂O)] + 2 H⁺ + 2 e⁻ ⇌ [GeF(OH)(H₂O)₂] + H₂O.", "ωB97M-V": -0.21, "PBE0-D3(BJ)": -0.22, "r²SCAN-D4": -0.34, "LC-ωPBE-D3(BJ)": -0.33, "CCSD(T)": -0.17}, {"member": "Sn", "note": "[SnF(OH)₃(H₂O)₂] + 2 H⁺ + 2 e⁻ ⇌ [SnF(OH)(H₂O)₂] + 2 H₂O.", "ωB97M-V": 0.3, "PBE0-D3(BJ)": 0.36, "r²SCAN-D4": 0.2, "LC-ωPBE-D3(BJ)": 0.21, "CCSD(T)": 0.25}], "agreement": {"margin": 0.05, "all methods": {"on_each_member's_sign": {"agree": 2, "disagree": 0}, "on_each_pair's_order": {"agree": 1, "disagree": 0}}, "PBE0-D3(BJ) against ωB97M-V": {"on_each_member's_sign": {"agree": 2, "disagree": 0}, "on_each_pair's_order": {"agree": 1, "disagree": 0}, "mean_difference": 0.025, "mean_absolute_difference_as_percent_of_the_mean_size": 13.7, "mean_absolute_difference_in_changes_between_members_as_percent_of_their_mean_size": 13.7}, "r²SCAN-D4 against ωB97M-V": {"on_each_member's_sign": {"agree": 2, "disagree": 0}, "on_each_pair's_order": {"agree": 1, "disagree": 0}, "mean_difference": -0.115, "mean_absolute_difference_as_percent_of_the_mean_size": 45.1, "mean_absolute_difference_in_changes_between_members_as_percent_of_their_mean_size": 5.9}, "LC-ωPBE-D3(BJ) against ωB97M-V": {"on_each_member's_sign": {"agree": 2, "disagree": 0}, "on_each_pair's_order": {"agree": 1, "disagree": 0}, "mean_difference": -0.105, "mean_absolute_difference_as_percent_of_the_mean_size": 41.2, "mean_absolute_difference_in_changes_between_members_as_percent_of_their_mean_size": 5.9}, "CCSD(T) against ωB97M-V": {"on_each_member's_sign": {"agree": 2, "disagree": 0}, "on_each_pair's_order": {"agree": 1, "disagree": 0}, "mean_difference": -0.005, "mean_absolute_difference_as_percent_of_the_mean_size": 17.6, "mean_absolute_difference_in_changes_between_members_as_percent_of_their_mean_size": 17.6}}}]}